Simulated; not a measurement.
{"formula": "NaPaSe2", "space_group": "R-3m", "property": "magnetic ground state among collinear orders", "method": {"name": "r²SCAN+rVV10", "program": "dft", "known_error": "On compounds of Ce, Yb and the actinides in our tests, it told rightly whether a magnet has a net moment or is an antiferromagnet in 29 of 41, and gave moments to 30 of 43 that have no magnetic order. Its competing phases and elements may have used any of our builds. Put on one zero, their energies agreed within 0.13 meV per atom in nine of ten, but about one magnetic run in fifty ended in another state."}, "notes": ["The moments are spins alone, and a site's is that within a sphere whose radius is about 0.4 of its atom's shortest bond.", "The values with spin–orbit coupling rest on a further run, with no atom moved and the spins started along c. All the others leave it out.", "Few compounds of Pa have been made, so a missing competing phase is likelier than usual.", "A partly filled 5f shell has several states in r²SCAN, and a calculation can end in one that is up to 0.1 eV per atom above the lowest, with another gap and another ranking of the magnetic orders.", "The moments on protactinium are the spins alone, without the orbital moment, which opposes the spin and is usually as large or larger. The real moments on protactinium, and their order, may be quite different, or they may vanish.", "r²SCAN puts the filled 5f levels of protactinium too high and the empty ones too low, which can close a gap.", "r²SCAN+rVV10 can give a metal moments that are too large, or that the real one lacks, and can choose the wrong order."], "caution": "Some of these results are doubtful; see the notes after them.", "structure": {"cell": {"a": 4.049, "c": 21.441}, "sites": [["Na", "3a", 0, 0, 0], ["Pa", "3b", 0, 0, 0.5], ["Se", "6c", 0, 0, 0.2483]], "relaxed_in": "r²SCAN+rVV10", "starting_structure": "a calculated one from the Open Quantum Materials Database"}, "values": {"magnetic_order": "antiferromagnetic", "kind_of_order_is_decided_in_this_method": true, "net_moment_μB_per_formula_unit": 0.0, "site_moments_μB": {"Pa": [1.33, -1.33]}, "with_spin_orbit": {"sizes_of_spin_moments_μB": {"Pa": 1.24}}, "without_it_on_the_same_k_points": {"sizes_of_spin_moments_μB": {"Pa": 1.33}}, "list_of_orders": [{"order": "the ground state's order (spins opposed in none of the Pa–Pa pairs at 4.03 Å and all at 7.51 Å)", "energy_meV_per_magnetic_atom": -7.5}, {"order": "parallel spins", "energy_meV_per_magnetic_atom": 0}, {"order": "spins opposed in half of the Pa–Pa pairs at 4.03 Å and half at 7.51 Å (1.0 μB on Pa)", "energy_meV_per_magnetic_atom": 103}, {"order": "spins opposed in all of the Pa–Pa pairs at 4.03 Å and all at 7.51 Å (1.0 μB on Pa)", "energy_meV_per_magnetic_atom": 123}]}, "ground_state": {"method": "r²SCAN+rVV10", "program": "dft", "energy_above_hull_meV_per_atom": 32}, "notes_on_the_results": {"notes": ["By their coarse meshes of k-points, the list's energies can be several meV off.", "Spins are parallel out to 7.01 Å, and opposed in all of the Pa–Pa pairs at 7.52 Å and in none at 8.10 Å. The spins form alternating (001) layers, 7.1 Å apart.", "This is the lowest state found from 17 collinear starts. The list's distances and energies, per Pa, are from rougher runs with fewer k-points, on one structure close to the final one. With the two compared states relaxed and with the full k-points, this state lies 6.5 meV per Pa below parallel spins. The list leaves out further states, from +125 up.", "The starting structure's symmetry leaves electrons in a partly filled degenerate level, so strains that split it were tried too, and led to this state. Parallel spins weren't found with the same distortion, so the small difference between the two may hold more than a coupling of the spins.", "Spin–orbit coupling, which the search of orders leaves out, splits an f shell's levels by itself, so the real crystal may gain nothing by distorting.", "A distortion to a lower symmetry strains the crystal by up to 1.3%, which is averaged out in the structure that is given.", "Spin–orbit coupling takes the ground state's density of states at the Fermi level from 0.41 to 0.58 per eV per atom. So large a change may come from a sharp peak, and is then unreliable."]}}